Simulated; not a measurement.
{"formula": "PrMg2Ni9", "space_group": "R-3m", "property": "orbital make-up of the electronic states", "method": {"name": "r²SCAN, with Löwdin's projections of the states", "program": "our DFT code", "known_error": "In our tests on 61 crystals, our DFT code and VASP agreed within 0.05 eV on a centre and 1 point on a share nine times in ten, but another choice of orbitals often changes a share by 10 to 60% of itself, and typically moves a centre by 0.1 eV, or by 0.3 for an early metal's d and 0.7 for a metal's p."}, "notes": ["Our DFT code projects the states on free atoms' orbitals, made orthogonal by Löwdin's method, and our own script averages over energy, so counts and shares are approximate.", "A shell's centre is the mean energy of the middle 80% of its filled states, over all its element's atoms, and its marks are the means around their 10% and 90% points. Its count includes its share of the bonds, so a formally empty shell has one too.", "Energies are from the Fermi level, and states are counted down to −12 eV, or −17 for Pr 5d. A shell may have gaps between its marks, so its centre is a mean and needn't be a level. Weight in a distant band can pull a mark far out, and the centre too.", "Densities of states are of both spins, and are converged to about 5%, except beside narrow peaks and in dips. Those at the Fermi level are averaged over about 0.1 eV, so beside a steep edge they take in its tail.", "The rest of the states lies in shells that aren't named, such as most elements' outer s, or in no orbital, as between the atoms. Most metals' empty p shells aren't projected on, so their neighbours' counts and shares take in part of that weight.", "The d shell of Pr is wide enough to take in part of the neighbours' states, so its weight in the filled states and at the Fermi level can be too high.", "The remaining notes are on the crystal's structure and ground state.", "Pr is calculated as trivalent, with its 4f electrons held in the core, so their moment and levels are left out. Its PAW file is pslibrary's, regenerated with an added f projector that was set by agreement with VASP."], "caution": "The crystal's structure or ground state is in some doubt; see the notes after the results.", "structure": {"cell": {"a": 4.863, "c": 23.447}, "sites": [["Pr", "3a", 0, 0, 0], ["Mg", "6c", 0, 0, 0.1448], ["Ni", "3b", 0, 0, 0.5], ["Ni", "6c", 0, 0, 0.3337], ["Ni", "18h", 0.1653, 0.8347, 0.2483]], "relaxed_in": "r²SCAN", "starting_structure": "a calculated one from the Materials Project"}, "values": {"filled_shells": {"Pr 5d": {"electrons_per_atom": 2.7, "centre_eV": -2.95, "lower_mark_eV": -5.0, "upper_mark_eV": -0.8}, "Ni 3d": {"electrons_per_atom": 8.9, "centre_eV": -1.9, "lower_mark_eV": -3.5, "upper_mark_eV": -0.6}}, "states_at_the_fermi_level_per_eV_per_atom": 0.68, "mean_states_per_eV_per_atom_in_ranges_from_the_fermi_level": {"−1.5 to 0 eV": 1.9, "−0.3 to 0 eV": 0.93, "0 to 0.3 eV": 0.7, "0 to 1.5 eV": 0.54}, "shares_at_the_fermi_level_percent": {"Ni 3d": 80, "Pr 5d": 4, "the rest": 17}, "states_at_the_fermi_level_per_eV_per_atom_of_its_element": {"Pr 5d": 0.31, "Ni 3d": 0.72}}, "ground_state": {"method": "r²SCAN", "program": "our DFT code", "energy_above_hull_meV_per_atom": 4, "magnetic_order_without_4f_moments": "ferromagnetic"}, "notes_on_the_results": {"notes": ["Within 1.5 eV of the Fermi level the density of states, per eV and atom and averaged over about 0.1 eV, is highest (2.64) at −0.90 eV. Within 1.5 eV of the Fermi level it is lowest (0.39) at +0.80 eV.", "The remaining notes are on the crystal's structure and ground state.", "DFT often gives a metal weak moments, outside its 4f shells, that the real one lacks, so this one's may not be real."]}, "run_times": {"this_property": ["Our DFT code, r²SCAN single point with density of states (12 atoms, 9×9×9 k-mesh, 16×16×16 k-mesh for the density of states, spin-polarised): 1.8 min on 16 vCPUs (AMD EPYC)."]}}